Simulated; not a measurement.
{"fragment": "Co(CO)(NO)", "formula": "CoCNO2", "covered_by": "Si*, 18 in the cell, or 15.4 a nm²", "face": "CoSi(100)", "about": "Part of a network of reactions for the thermal atomic layer deposition of CoSi on itself. The slab was cut from the crystal at rev-vdW-DF2's lattice (a = 4.419 Å), and is 7.5 Å thick, with its lowest 50% of atoms held and Co and Si outermost. In rev-vdW-DF2 it had the lowest surface energy, by only 1 to 3%, of 29 endings of 6 low-index faces that aren't polar, each in its smallest cell, at chemical potentials midway between those of the film's equilibria with its two neighbouring solids. In rev-vdW-DF2's tests of this slab with Cl, CO and an adatom, a finer k-mesh than the energies' moved an energy of adsorption by up to 0.008 eV (0.5%), a wider cell (where the site was the same) by 0.005 eV (0.3%), and more held layers by 0.01 eV (0.7%), where the percentages are of those energies' mean size. The clean slab has no moment in rev-vdW-DF2, but r²SCAN+rVV10 has a magnetic state that is 20 meV an atom lower, which isn't used.", "method": "Plane-wave PAW DFT in our DFT code. rev-vdW-DF2 made the structures and vibrations, from starts that learned potentials proposed, and r²SCAN+rVV10, optB88-vdW and RPBE are single points on those structures. optB88-vdW is close kin to rev-vdW-DF2, so their agreement shows little. RPBE has no dispersion, so it binds large fragments too weakly, to the slab and to each other. A star marks what is adsorbed. Energies are electronic, with no zero-point energy unless they say so. PET-MAD ran with D3 dispersion. The slab is Co48Si48, with its lowest 48 atoms held, in a cell of 1.17 nm² by 27.5 Å, with a dipole correction. Its k-mesh is 2×2 shifted for structures and 3×3 for energies, which are extrapolated from a Gaussian smearing of 0.2 eV. Each energy had a search for lower electronic states. rev-vdW-DF2's also tested for a magnet, and the other methods have spin only where it found one. In a bond or a structure the slab's atoms are marked (s) and the layer's (l), and z is from the slab's highest atom under the layer alone. Atoms count as bonded within 1.22 times the sum of their covalent radii plus 0.1 Å, and hollows of different stacking aren't told apart. Wavenumbers are with the slab held still, so by the reduced mass the stretch of a bond to one of its atoms is too low, by up to about half where that atom is much the lighter. The layer is held still too, so the stretch of a heavy atom's bond to one of its light atoms can be several times too low. The layer serves as the surface. Its atoms stay near their places in the lowest arrangement found in which all touch the slab, and none of the slab's moves by over about 1.8 Å. Each energy is taken against that layer alone. Whatever the equation names is added to the whole layer. Whether such a layer would form, or last at a process's temperature, isn't tested here.", "the_layer_alone_in_rev-vdW-DF2": {"copies_by_their_bonds": {"Si to 1 Co and 1 Si": 10, "Si to 1 Co and 2 Si": 2, "Si to 2 Co and 2 Si": 2, "Si to 2 Co and 3 Si": 2, "Si to 2 Co and 1 Si": 1, "Si to 1 Co": 1}, "contacts_of_bonding_length_between_copies": {"Si–Si": 27}}, "known_errors": ["Against 9 binding energies of H, O and small molecules on Ru, Rh and Ir, derived from measurements, the mean absolute error was 0.33 eV (29% of the mean size) in rev-vdW-DF2, 0.49 (43%) in r²SCAN+rVV10, 0.33 (29%) in optB88-vdW and 0.29 (25%) in RPBE. In rev-vdW-DF2, all of them were too strong. RPBE's error is mostly that of NH₃ and two alkanes, which it binds too weakly or not at all. In rev-vdW-DF2, 7 differences between them of over 0.2 eV (0.61 on average) were 25% off, and 100% had the right sign. So rev-vdW-DF2 missed our pass mark (0.2 eV and 25%, with differences under 50% off and 85% right in sign). Trends between faces are barely tested. No measured case had a halogen, a precursor or a large ligand, or was on Mo or a compound.", "In all 26 whole reactions that were checked against tabulated enthalpies (of metal halides, carbonyls and RuO₄), all four methods put the way from the gaseous precursor to the film too far uphill, by a mean 1.6 to 1.9 eV a molecule (47% to 57% of the mean size). Their spread doesn't show this error, and how it's shared among the steps is unknown.", "That check is of clean faces. Among spectators only two values were checked, water's binding among O on Ru and CO's barrier to burning among O on Rh (with 0.44 of a layer, against the measured 0.5), and the mean absolute error was 0.18 eV (20% of the mean size) in rev-vdW-DF2, 0.33 (37%) in r²SCAN+rVV10, 0.18 (21%) in optB88-vdW and 0.27 (30%) in RPBE. These are too few for a pass.", "A lower arrangement may exist. A fragment that is no step's reactant has seldom had such a start.", "Of 161 random states and tops on covered faces, a search twice as long from another seed found one lower by over 0.1 eV for 29 (18%), by 1.12 eV at most, and only a higher one for 25. It found one for 1 of the 2 that had none.", "In 14 random cases with no spin in the narrower cells, VASP's r²SCAN+rVV10 gave the saddles' heights over their two ends within 0.008 eV of this program's on average (1.0% of their mean size), and 0.04 eV at worst."], "search": "The learned potential PET-MAD relaxed 112 starts, and then 96 changes to the lowest. Another learned potential relaxed the lowest again, with more starts. DFT relaxed 5 of the proposed structures.", "reaction": "Co(solid) + CH4(g) + 2 H2O(g) + NH3(g) → Co(CO)(NO)* + 5.5 H2(g)", "its_energy_eV": {"covered": {"rev-vdW-DF2": 2.92, "r²SCAN+rVV10": 3.54, "optB88-vdW": 2.67, "RPBE": 3.94, "range": "1.27 eV, 39% of their mean size (0.87 eV without RPBE)", "signs": "agree"}, "clean": {"rev-vdW-DF2": 2.8, "r²SCAN+rVV10": 3.48, "optB88-vdW": 2.62, "RPBE": 3.5}}, "rise_from_the_clean_face_eV": {"rev-vdW-DF2": 0.12, "r²SCAN+rVV10": 0.06, "optB88-vdW": 0.06, "RPBE": 0.44, "range": "0.38 eV, 224% of their mean size (0.06 eV without RPBE)", "signs": "agree"}, "in_rev-vdW-DF2": {"bonded": "Co to 3 Si; N to 1 Si; O to 1 Si", "bonded_on_the_clean_face": "Co to 2 Co and 2 Si; N to 1 Co", "bonds_to_the_slab_Å": {"Co1–Si(l)": [2.27, 2.33, 2.38], "N4–Si(l)": [1.79], "O5–Si(l)": [1.72]}, "own_bonds_Å": {"Co1–C2": 1.76, "C2–O3": 1.16, "Co1–N4": 1.82, "N4–O5": 1.45}, "bader_charge_e": -1.91, "bader_charges_e": {"Co1": 0.2, "C2": 0.84, "O3": -1.11, "N4": -0.88, "O5": -0.96}, "work_function_eV": {"the_layer_alone": 4.58, "with_it": 4.9}, "structure_Å": "Co1 0.00 0.00 3.19; C2 -0.79 1.16 4.25; O3 -1.32 1.86 5.01; N4 0.97 -1.53 3.06; O5 0.27 -2.79 3.21; Si(l) -2.09 -0.44 2.25; Si(l) -0.29 0.83 1.11; Si(l) 1.38 1.82 2.54; Si(l) 2.11 -1.76 1.70; Si(l) 0.02 -3.62 1.73"}, "doubts": ["Some of these results are doubtful; see the notes after them."], "notes_on_the_results": {"doubts": ["Co(CO)(NO)* moves an atom of the slab or the layer by 0.99 Å, so it doesn't simply lie on the face as that was cut."]}, "run_times": ["a search for a fragment's layers with the learned potential PET-MAD (120 atoms): 4,148 s on 16 vCPUs (AMD EPYC).", "anneals by molecular dynamics, and relaxations with a learned potential, and not DFT (114 atoms): 152 s on one shared H100.", "relaxations with a learned potential, and not DFT, 2 runs (114 to 119 atoms): 2 to 35 s each on one shared H100.", "rev-vdW-DF2 relaxation of a slab in our DFT code, 10 runs (114 to 119 atoms): 94 to 489 s each on 16 vCPUs (AMD EPYC, Intel Xeon).", "rev-vdW-DF2 single point on a slab in our DFT code, with a search for lower electronic states, 4 runs (114 to 119 atoms): 37 to 1,071 s each on 16 vCPUs (AMD EPYC, Intel Xeon).", "a search for a fragment's poses with the learned potential PET-MAD (119 atoms): 1,291 s on 16 vCPUs (AMD EPYC).", "r²SCAN+rVV10 single point on a slab in our DFT code, with a search for lower electronic states, 2 runs (114 to 119 atoms): 289 to 432 s each on 16 vCPUs (Intel Xeon).", "optB88-vdW single point on a slab in our DFT code, with a search for lower electronic states, 2 runs (114 to 119 atoms): 83 to 168 s each on 16 vCPUs (AMD EPYC, Intel Xeon).", "RPBE single point on a slab in our DFT code, with a search for lower electronic states, 2 runs (114 to 119 atoms): 49 to 117 s each on 16 vCPUs (AMD EPYC, Intel Xeon).", "rev-vdW-DF2 force constants of an adsorbate by finite differences in our DFT code (119 atoms): 873 s on 16 vCPUs (Intel Xeon)."]}